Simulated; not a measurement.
{"formula": "Ca5P3", "space_group": "P6_3/mcm", "property": "magnetic moments under pressure", "method": {"name": "r²SCAN, from cells of slightly less and more volume with the shape and atoms relaxed, at 0 K", "program": "dft", "known_error": "In our tests of r²SCAN on three strongly magnetic metals, the net moment's fall with pressure was within 12% of the measured one in two of them, but three times too small in YFe₂, and in 29 crystals whose d ln m/d ln V was 1 or more, another meta-GGA found no magnetic order in half, and typically differed by a factor of two in the rest."}, "caution": "Some of these results are doubtful; see the notes after them.", "structure": {"cell": {"a": 8.275, "c": 6.672}, "sites": [["Ca", "4d", "1/3", "2/3", 0], ["Ca", "6g", 0.2552, 0, 0.25], ["P", "6g", 0.6105, 0, 0.25]], "relaxed_in": "r²SCAN", "starting_structure": "a calculated one, made by putting other elements into a structure from the Materials Project or the Crystallography Open Database and relaxing it with the learned potential PET-OMat"}, "values": {"log_moment_slope_with_log_volume": -0.13, "hydrostatic_bulk_modulus_GPa": 46.0}, "ground_state": {"method": "r²SCAN", "program": "dft", "energy_above_hull_meV_per_atom": 0, "magnetic_order": "ferromagnetic", "kind_of_order_is_decided_in_this_method": false}, "notes_on_the_results": {"notes": ["With 2% less and more volume (steps of 0.02 in ln V), and the shape and atoms relaxed, in the same magnetic order, the pressure changes by +0.96 and −0.88 GPa, which is a bulk modulus of 46.0 GPa. Each 1% of volume changes a by 0.20% and c by 0.61%.", "The integral of the spin density's size, which is 0.12 μB per atom, changes by +0.24% when squeezed and by −0.27% when stretched, so d ln m/d ln V is −0.13. The net moment changes by +0.004 and −0.005 μB per formula unit.", "Its elastic constants didn't settle whether the structure is mechanically stable, and these results are for it with its symmetry kept.", "The remaining notes are on the crystal's structure and ground state.", "Learned potentials relaxed some other structures of this formula and put them higher, and DFT didn't calculate them, so one may still be lower.", "The magnetic order is undecided, since a rougher run with opposed spins, which are slight within the atomic spheres, ended near or below parallel spins and wasn't followed up. DFT often gives a metal weak moments that the real one lacks, so this one's may not be real.", "The ground state's bands, in r²SCAN, touch or overlap only slightly, and that functional can close a real gap."]}, "run_times": {"this_property": ["r²SCAN relaxation in a fixed cell, 5 runs (16 atoms, 288 k-points, spin-polarised): from 19 s (2 steps) to 33 s (3 steps) on 16 vCPUs (AMD EPYC), summing to 2.1 min."]}}